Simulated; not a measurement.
{"formula": "C16H22La2O14P4", "space_group": "P-1", "property": "relaxed structure and formation energy", "method": {"name": "r²SCAN+rVV10", "program": "dft", "known_error": "On molecular and organic crystals with hydrogen in our tests, none with a Hubbard U, it put 14 formation energies 0.1 eV per atom below their measured enthalpies, and made volumes 5% too small, on average. Its competing phases and elements may have used any of our builds. Put on one zero, their energies agreed within 0.13 meV per atom in nine of ten, but about one magnetic run in fifty ended in another state."}, "notes": ["The hull is built from a list of measured and predicted phases of these elements, in the same method. Most of those were relaxed by a learned potential and then loosely by DFT, which in a few left the potential's cell as it was.", "The formation energy leaves out zero-point energy, which matters with so much hydrogen.", "An organic compound can lie far above the hull and still keep, since its bonds change only over high barriers.", "The groups are judged by their atoms' distances, and leave out bonds to metals.", "A label such as H1 counts that element's sites, in the structure's order.", "Our list of phases has no other structure of this formula, so none was compared.", "The gap in r²SCAN+rVV10 is typically 20 to 30% too narrow, by our tests."], "values": {"formation_energy_eV_per_atom": -1.043, "energy_above_hull_meV_per_atom": 94, "cohesive_energy_eV_per_atom": 5.13, "band_gap_eV": 4.13, "gap_is_direct": false, "least_direct_gap_eV": 4.15, "density_g_per_cm3": 2.39, "volume_Å3_per_atom": 10.07, "magnetic_order": "none", "covalent_groups_of_non_metals_per_formula_unit": {"C8H8O6P2": 1, "C8H10O6P2": 1, "H2O": 2}, "dimensions_of_bonding": 3, "is_polar": false, "nearest_neighbours_Å": {"H–O": 0.97, "H–C": 1.08, "C–C": 1.39, "P–O": 1.51, "La–O": 2.35}, "neighbours": {"La": "8 O at 2.35 to 2.70 Å", "H1, H2, H3, H4, H5, H6, H7 and H11": "1 C at 1.08 to 1.10 Å", "H8 and H9": "1 O at 0.97 to 0.98 Å, facing 1 O at 1.84 to 1.87 Å (O–H···O 167 to 175°)", "H10": "1 O at 1.01 Å, facing 1 O at 1.58 Å (O–H···O 178°)", "C1 and C7": "3 C at 1.39 to 1.50 Å", "C2 and C5": "2 H at 1.09 to 1.10 Å (106 to 107° apart), 1 C at 1.50 Å and 1 P at 1.80 to 1.81 Å (C–C–P 115 to 117°)", "C3, C4, C6 and C8": "1 H at 1.08 to 1.09 Å and 2 C at 1.39 to 1.40 Å (C–C–C 120 to 122°)", "P1 and P2": "3 O at 1.51 to 1.59 Å and 1 C at 1.80 to 1.81 Å", "O1, O3 and O7": "1 P at 1.51 to 1.53 Å and 1 La at 2.35 to 2.55 Å", "O2 and O6": "1 P at 1.54 Å and 2 La at 2.49 to 2.70 Å", "O4": "2 H at 0.97 and 0.98 Å (106° apart) and 1 La at 2.55 Å", "O5": "1 H at 1.01 Å and 1 P at 1.59 Å"}, "lowest_mixture_of_other_formulas": [{"formula": "CH4", "space_group": "I-43m", "share_of_atoms": 0.431, "formation_energy_eV_per_atom": -0.258, "structure_is_from": "the Materials Project"}, {"formula": "C", "share_of_atoms": 0.19}, {"formula": "LaP3O9", "space_group": "C222_1", "share_of_atoms": 0.149, "formation_energy_eV_per_atom": -2.762, "structure_is_from": "the Materials Project"}, {"formula": "LaPO4", "space_group": "P2_1/c", "share_of_atoms": 0.138, "formation_energy_eV_per_atom": -3.352, "structure_is_from": "the Materials Project"}, {"formula": "H3PO4", "space_group": "P2_1/c", "share_of_atoms": 0.092, "formation_energy_eV_per_atom": -1.641, "structure_is_from": "the Materials Project"}], "energy_above_that_mixture_meV_per_atom": 94}, "structure": {"cell": {"a": 5.675, "b": 9.578, "c": 11.739, "alpha": 104.57, "beta": 96.38, "gamma": 105.55}, "sites": [["La", "2i", 0.141, 0.3206, 0.4975], ["H", "2i", 0.0302, 0.4963, 0.1606], ["H", "2i", 0.0538, 0.2695, 0.8467], ["H", "2i", 0.0988, 0.3287, 0.1626], ["H", "2i", 0.199, 0.64, 0.0407], ["H", "2i", 0.2454, 0.1627, 0.7922], ["H", "2i", 0.2867, 0.8577, 0.04], ["H", "2i", 0.3283, 0.9816, 0.8809], ["H", "2i", 0.3696, 0.8783, 0.668], ["H", "2i", 0.3728, 0.7132, 0.6576], ["H", "2i", 0.4564, 0.8342, 0.3225], ["H", "2i", 0.4632, 0.6874, 0.8922], ["C", "2i", 0.0271, 0.0737, 0.9098], ["C", "2i", 0.0616, 0.1533, 0.8151], ["C", "2i", 0.1589, 0.9192, 0.0226], ["C", "2i", 0.1846, 0.9908, 0.9334], ["C", "2i", 0.1835, 0.4497, 0.1738], ["C", "2i", 0.3329, 0.5791, 0.0231], ["C", "2i", 0.3495, 0.4746, 0.0854], ["C", "2i", 0.4799, 0.6048, 0.9388], ["P", "2i", 0.1591, 0.9385, 0.3247], ["P", "2i", 0.325, 0.5327, 0.3303], ["O", "2i", 0.0793, 0.8532, 0.4128], ["O", "2i", 0.1056, 0.5256, 0.3975], ["O", "2i", 0.1892, 0.1058, 0.3609], ["O", "2i", 0.2626, 0.776, 0.6577], ["O", "2i", 0.422, 0.9223, 0.299], ["O", "2i", 0.4744, 0.436, 0.3726], ["O", "2i", 0.4958, 0.3076, 0.6445]], "relaxed_in": "r²SCAN+rVV10", "before_relaxation": {"source": "a measured one from the Crystallography Open Database", "space_group": "P-1", "cell": {"a": 5.71, "b": 9.626, "c": 11.822, "alpha": 104.87, "beta": 96.05, "gamma": 105.35}, "sites": [["La", "2i", 0.144, 0.3214, 0.499], ["H", "2i", 0.0509, 0.4958, 0.161], ["H", "2i", 0.053, 0.2501, 0.8477], ["H", "2i", 0.1108, 0.3427, 0.1594], ["H", "2i", 0.2181, 0.6315, 0.0415], ["H", "2i", 0.2273, 0.1534, 0.7981], ["H", "2i", 0.2726, 0.8692, 0.0396], ["H", "2i", 0.3074, 0.9823, 0.8895], ["H", "2i", 0.352, 0.879, 0.678], ["H", "2i", 0.364, 0.718, 0.668], ["H", "2i", 0.4, 0.824, 0.315], ["H", "2i", 0.4563, 0.6739, 0.8982], ["C", "2i", 0.028, 0.0723, 0.9096], ["C", "2i", 0.059, 0.1458, 0.815], ["C", "2i", 0.159, 0.9216, 0.0237], ["C", "2i", 0.181, 0.991, 0.9349], ["C", "2i", 0.186, 0.4528, 0.1762], ["C", "2i", 0.334, 0.5777, 0.025], ["C", "2i", 0.358, 0.4779, 0.0874], ["C", "2i", 0.474, 0.6029, 0.9388], ["P", "2i", 0.1542, 0.9375, 0.3251], ["P", "2i", 0.3222, 0.5302, 0.331], ["O", "2i", 0.0688, 0.8483, 0.4095], ["O", "2i", 0.1016, 0.5212, 0.3956], ["O", "2i", 0.184, 0.1028, 0.365], ["O", "2i", 0.261, 0.7756, 0.6516], ["O", "2i", 0.4128, 0.9181, 0.2991], ["O", "2i", 0.4718, 0.4348, 0.3725], ["O", "2i", 0.4993, 0.3115, 0.643]]}}, "measured": ["Measured at 150 K: a = 5.710 Å, b = 9.626 Å, c = 11.822 Å, α = 104.87°, β = 96.05° and γ = 105.35° (Vilela et al., Crystal Growth & Design, 2013; COD 4507163). The relaxed volume is 1.9% smaller. In the measured cell, the relaxed fractional coordinates put every atom but H within 0.08 Å of its measured place, and every H within 0.31 Å. A measured place of H is often rough, above all where it was found with X-rays, which hardly see H and put it too near the atom that it is bonded to."], "notes_on_the_results": {"notes": ["DFT reaches this structure both by itself and after a learned potential has taken the relaxation's first steps. No distortion of lower symmetry was looked for, except any that an order of spins or orbitals brings, so the crystal may be unstable against one.", "Through its 8 O, La shares edges with 2 La and 2 P, and corners with 3 P. Through its 1 C and 3 O, P1 shares corners with 2 La. Through its 1 C and 3 O, P2 shares edges with 2 La, and a corner with 1 La.", "The formation energy is relative to double hcp La, H₂ molecules, graphite, black P (measured enthalpies usually start from red P or else from white P, which lies higher) and O₂ molecules.", "No moments survive from a start with parallel spins.", "The band gap is indirect, from Γ to the zone-boundary point k = (−0.5, 0.5, 0.5). The least direct gap lies at the zone-boundary point k = (0.5, −0.5, 0). Here k is in the reciprocal axes of the conventional cell."]}, "run_times": {"relaxation_and_ground_state": ["The learned potential PET-MAD, first guess at the structure, which DFT may not use (58 atoms): 62 s on 4 vCPUs (AMD EPYC).", "r²SCAN+rVV10 single point, 3 runs (58 atoms): from 21 s (24 k-points, spin-polarised) to 36 s (84 k-points) on 16 vCPUs (AMD EPYC), summing to 86 s.", "r²SCAN+rVV10 relaxation, 2 runs (58 atoms): 26 s (12 k-points, 11 steps) and 40 s (24 k-points, 10 steps) on 16 vCPUs (AMD EPYC).", "r²SCAN+rVV10 single point with band energies, 3 runs (58 atoms, 24 k-points): from 15 s (bands at 15 k-points) to 42 s (bands at 107 k-points) on 16 vCPUs (AMD EPYC), summing to 83 s.", "Together these used 67 vCPU-minutes."]}}